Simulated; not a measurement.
{"formula": "TbHoCl3", "space_group": "C2/m", "property": "refractive index and optical absorption", "method": {"name": "r²SCAN+rVV10 by independent particles, moved to HSE06's gap, without excitons, local fields, phonons or spin–orbit coupling", "program": "our DFT code", "known_error": "We have no test with 4f electrons held in the core, and in our tests on 54 other crystals with direct gaps over 1.2 eV, it missed the refractive index measured below the gap by 3% on average."}, "notes": ["The 4f electrons of Tb and Ho are held in the core, so every transition from or to them is missing, and the real crystal can absorb light below these onsets.", "The onsets share the error of HSE06's gap. In our tests on six semiconductors with 4f electrons in the core, HSE06's gap was narrower than the measured one, mostly an edge of absorption, by 0.35 eV on average and by up to 0.6.", "Coordinates of k are in the reciprocal axes of the conventional cell.", "The remaining notes are on the crystal's structure and ground state.", "Tb and Ho are calculated as trivalent, with their 4f electrons held in the core, so those moments and levels are left out. Their PAW files are pslibrary's, regenerated with an added f projector that was set by agreement with VASP."], "caution": "The crystal's structure or ground state is in some doubt; see the notes after the results.", "structure": {"cell": {"a": 14.958, "b": 3.799, "c": 10.044, "beta": 117.79}, "sites": [["Tb", "4i", 0.1375, 0, 0.2924], ["Ho", "4i", 0.4112, 0, 0.0511], ["Cl", "4i", 0.0506, 0, 0.7349], ["Cl", "4i", 0.2295, 0, 0.1161], ["Cl", "4i", 0.3433, 0, 0.4881]], "relaxed_in": "r²SCAN+rVV10", "starting_structure": "a calculated one from the Alexandria database"}, "values": {"refractive_index_at_long_wavelengths": 2.69, "electronic_permittivity": 7.21, "refractive_index_at_589_nm": 2.75, "refractive_index_at_589_nm_by_polarisation": {"at 14° from a": 1.75, "at 42° from c": 2.53, "along b": 3.69}, "birefringence_at_long_wavelengths": 0.205, "birefringence_at_589_nm": 1.939, "abbe_number": null, "onset_of_direct_absorption_at_1_per_μm_eV": 1.4, "onset_above_band_gap_eV": 0.16, "onset_of_direct_absorption_at_10_per_μm_eV": 1.55, "direct_absorption_at_589_nm_per_μm": 26, "efficiency_of_an_ideal_solar_cell_0.5_μm_thick_by_direct_absorption_percent": 28.7}, "ground_state": {"method": "r²SCAN+rVV10", "program": "our DFT code", "energy_above_hull_meV_per_atom": 0, "magnetic_order_without_4f_moments": "none"}, "notes_on_the_results": {"notes": ["Every transition is moved up by 0.41 eV, which makes the least direct gap 1.37 eV, as in HSE06. The band gap in HSE06 is 1.25 eV, and without phonons nothing is absorbed between the two.", "The transition across r²SCAN+rVV10's least direct gap, at a point near k = (0, 0.35, 0), is weak: its Kane energy 2|p|²/m is 0.05 eV, as a mean over polarisations. The first transition at that point whose mean Kane energy is 1 eV or more lies 2.99 eV higher.", "Some polarisation reaches 1 per μm at 1.37 eV, and at 1.48 eV all of them do, a spread of 0.11 eV. The first polarisation lies at 6° from a and the last nearly perpendicular to the ab plane, 80° apart.", "Up to 8 eV, the mean ε₂, smoothed by 0.1 eV, has peaks of 7.5 at 1.7 eV, 6.8 at 2.1 eV, 6.2 at 2.6 eV and 2.9 at 5.7 eV.", "Light of 589 nm lies above the direct gap, so the index there is the real part of a complex one, which we haven't tested and which can change fast with the wavelength. The mean index doesn't rise from 656 nm to 486, where it is 2.69 and 2.55, so it has no Abbe number.", "Sunlight (AM1.5G) offers 37.7 mA/cm² above the band gap of 1.25 eV, of which a film 500 nm thick on a mirror, with no reflection at its front, absorbs 32.8 by direct transitions. With only the radiative loss of a perfect absorber with that gap, a film's efficiency would be 28.7%.", "The remaining notes are on the crystal's structure and ground state.", "The crystal's strongest bonds, judged by their lengths, formed layers before its relaxation, and now form a three-dimensional network.", "At its size, the gap in r²SCAN+rVV10 is typically 20 to 40% too narrow, by our tests, and can be under half the real one."]}, "run_times": {"this_property": ["Our DFT code, HSE06 single point with band energies (10 atoms, 81 k-points, bands at 11 k-points): 9.1 min on 16 vCPUs (Intel Xeon).", "Our DFT code, r²SCAN+rVV10 single point with independent-particle optics (10 atoms, 144 k-points, 110 bands, k·p interpolation between the k-points): 1.9 min on 4 vCPUs (Intel Xeon).", "Our DFT code, r²SCAN+rVV10 single point with independent-particle optics (10 atoms, 144 k-points, 1 k-point for the optics, 36 empty bands): 63 s on 4 vCPUs (Intel Xeon).", "Together these used 2.6 vCPU-hours."]}}